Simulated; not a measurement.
{"formula": "NaErGeO4", "space_group": "Pnma", "property": "phonon spectrum", "method": {"name": "harmonic phonons by finite displacements in r²SCAN", "program": "Our DFT code for the forces and phonopy 4.13 for the interpolation, with our own scripts for the force constants and sums", "known_error": "In our tests of r²SCAN on insulators without moments, the highest optical frequency at Γ, without any longitudinal shift, was typically 1.3% from the measured one (91 crystals) and the entropy at 298 K 1.2% (62), with nine in ten within about 6 and 4%, but one soft polar mode was 30% too low."}, "notes": ["The force constants are from frozen waves at 8 distinct wavevectors, on a superlattice that is at least 10 Å across.", "The LO–TO splitting is from Born charges and ε∞ found by perturbation theory in our DFT code with r²SCAN.", "The optical frequencies at Γ are without the shift of the longitudinal modes.", "The sums over the modes are given whether or not the crystal survives to each temperature, and leave out anharmonicity and thermal expansion.", "The sums also lack the part of the 4f electrons that are held in the core.", "An instability between the calculated wavevectors could be missed, as could a weak one to a uniform strain.", "The Debye temperature is that of a Debye spectrum with the same mean frequency, and can lie far from the usual one, which rests on the sound waves.", "The dispersion's lines are in the reciprocal axes of the conventional cell, and run from Γ up to the wave that doubles the primitive cell. A point with * is interpolated, which is least sure for the lowest branches, and can make a real mode imaginary. At ζ = 0 the longitudinal modes have their shift for that direction.", "Wavevectors q are in the reciprocal axes of the conventional cell.", "Our tests of these vibrations against measurement had no crystal with a partly filled 4f shell in the core.", "The remaining notes are on the crystal's structure and ground state.", "Er is calculated as trivalent, with its 4f electrons held in the core, so their moment and levels are left out. Its PAW file is pslibrary's, regenerated with an added f projector that was set by agreement with VASP.", "The gap in r²SCAN is usually too narrow, but the 4f levels that are left out, above all Pr's and Tb's, can really lie inside a wide gap, and make the real one narrower still."], "values": {"has_imaginary_modes": false, "highest_frequency_cm-1": 861, "optical_frequencies_at_gamma_cm-1": [62, 70, 86, 107, 110, 110, 112, 116, 125, 126, 135, 138, 139, 153, 158, 161, 164, 167, 171, 176, 176, 182, 188, 199, 199, 200, 208, 214, 214, 227, 233, 241, 253, 256, 256, 258, 273, 284, 286, 291, 293, 296, 299, 307, 315, 318, 320, 368, 372, 375, 378, 384, 389, 399, 415, 415, 416, 424, 426, 432, 449, 464, 469, 521, 549, 649, 650, 650, 650, 710, 714, 734, 734, 764, 772, 780, 784, 792, 795, 806, 846], "highest_longitudinal_frequency_at_gamma_cm-1": 861, "frequencies_at_zone_boundary_cm-1": {"q = (1/2, 0, 0)": [42, 42, 43, 43, 81, 81, 95, 95, 112, 112, 121, 121, 127, 127, 143, 143, 149, 149, 168, 168, 173, 173, 174, 174, 179, 179, 205, 205, 206, 206, 211, 211, 234, 234, 251, 251, 255, 255, 270, 270, 282, 282, 291, 291, 309, 309, 313, 313, 319, 319, 371, 371, 377, 377, 400, 400, 406, 406, 427, 427, 427, 427, 443, 443, 467, 467, 548, 548, 649, 649, 650, 650, 712, 712, 741, 741, 775, 775, 788, 788, 798, 798, 847, 847], "q = (0, 1/2, 0)": [73, 73, 73, 73, 87, 87, 101, 101, 112, 112, 121, 121, 138, 138, 148, 148, 149, 149, 162, 162, 162, 162, 168, 168, 203, 203, 208, 208, 214, 214, 232, 232, 236, 236, 237, 237, 253, 253, 259, 259, 281, 281, 282, 282, 290, 290, 304, 304, 351, 351, 355, 355, 384, 384, 387, 387, 413, 413, 420, 420, 427, 427, 450, 450, 496, 496, 507, 507, 675, 675, 683, 683, 716, 716, 740, 740, 769, 769, 781, 781, 793, 793, 818, 818], "q = (0, 0, 1/2)": [78, 78, 82, 82, 83, 83, 96, 96, 102, 102, 105, 105, 127, 127, 143, 143, 153, 153, 156, 156, 165, 165, 177, 177, 184, 184, 208, 208, 211, 211, 215, 215, 221, 221, 238, 238, 241, 241, 282, 282, 288, 288, 288, 288, 296, 296, 301, 301, 324, 324, 358, 358, 372, 372, 394, 394, 404, 404, 408, 408, 424, 424, 457, 457, 505, 505, 538, 538, 649, 649, 650, 650, 713, 713, 731, 731, 767, 767, 781, 781, 822, 822, 830, 830], "q = (1/2, 0, 1/2)": [78, 78, 80, 80, 82, 82, 88, 88, 96, 96, 120, 120, 130, 130, 144, 144, 154, 154, 156, 156, 162, 162, 174, 174, 186, 186, 201, 201, 213, 213, 218, 218, 220, 220, 240, 240, 241, 241, 282, 282, 283, 283, 291, 291, 293, 293, 302, 302, 324, 324, 358, 358, 375, 375, 394, 394, 405, 405, 408, 408, 424, 424, 456, 456, 504, 504, 539, 539, 649, 649, 650, 650, 718, 718, 724, 724, 772, 772, 776, 776, 820, 820, 833, 833], "q = (1/2, 1/2, 0)": [79, 79, 79, 79, 83, 83, 83, 83, 124, 124, 124, 124, 142, 142, 142, 142, 153, 153, 153, 153, 164, 164, 164, 164, 204, 204, 204, 204, 226, 226, 226, 226, 237, 237, 237, 237, 256, 256, 256, 256, 281, 281, 281, 281, 297, 297, 297, 297, 353, 353, 353, 353, 385, 385, 385, 385, 419, 419, 419, 419, 435, 435, 435, 435, 503, 503, 503, 503, 679, 679, 679, 679, 722, 722, 722, 722, 781, 781, 781, 781, 806, 806, 806, 806], "q = (1/2, 1/2, 1/2)": [83, 83, 83, 83, 97, 97, 97, 97, 126, 126, 126, 126, 140, 140, 140, 140, 151, 151, 151, 151, 171, 171, 171, 171, 187, 187, 187, 187, 215, 215, 215, 215, 238, 238, 238, 238, 251, 251, 251, 251, 284, 284, 284, 284, 298, 298, 298, 298, 342, 342, 342, 342, 381, 381, 381, 381, 411, 411, 411, 411, 445, 445, 445, 445, 512, 512, 512, 512, 673, 673, 673, 673, 713, 713, 713, 713, 774, 774, 774, 774, 822, 822, 822, 822], "q = (0, 1/2, 1/2)": [88, 88, 89, 89, 95, 95, 106, 106, 117, 117, 125, 125, 134, 134, 136, 136, 151, 151, 155, 155, 167, 167, 175, 175, 183, 183, 192, 192, 208, 208, 222, 222, 228, 228, 242, 242, 249, 249, 258, 258, 283, 283, 287, 287, 293, 293, 304, 304, 340, 340, 344, 344, 381, 381, 383, 383, 405, 405, 414, 414, 433, 433, 459, 459, 503, 503, 519, 519, 673, 673, 674, 674, 704, 704, 724, 724, 768, 768, 780, 780, 820, 820, 825, 825]}, "dispersion_cm-1": {"(ζ, 0, 0)": {"ζ = 0": [0, 0, 0, 62, 70, 86, 107, 110, 111, 112, 117, 125, 126, 135, 138, 140, 153, 158, 161, 164, 171, 175, 176, 176, 182, 188, 199, 199, 200, 208, 214, 214, 227, 241, 241, 253, 255, 258, 258, 281, 284, 286, 291, 293, 296, 299, 315, 318, 320, 328, 368, 372, 378, 384, 389, 399, 415, 415, 416, 420, 426, 432, 439, 449, 464, 469, 548, 549, 649, 649, 650, 650, 710, 714, 734, 753, 764, 780, 784, 791, 792, 806, 846, 847], "ζ = 1/4*": [22, 23, 40, 56, 63, 89, 101, 111, 112, 113, 115, 120, 125, 132, 138, 142, 149, 156, 163, 167, 172, 174, 175, 177, 179, 183, 201, 201, 206, 207, 212, 213, 228, 239, 245, 254, 256, 256, 261, 280, 281, 284, 290, 293, 302, 303, 314, 318, 319, 323, 369, 373, 375, 381, 393, 401, 407, 411, 422, 425, 426, 431, 439, 447, 465, 468, 548, 549, 649, 649, 650, 650, 710, 713, 736, 748, 769, 779, 785, 790, 794, 803, 846, 847], "ζ = 1/2": [42, 42, 43, 43, 81, 81, 95, 95, 112, 112, 121, 121, 127, 127, 143, 143, 149, 149, 168, 168, 173, 173, 174, 174, 179, 179, 205, 205, 206, 206, 211, 211, 234, 234, 251, 251, 255, 255, 270, 270, 282, 282, 291, 291, 309, 309, 313, 313, 319, 319, 371, 371, 377, 377, 400, 400, 406, 406, 427, 427, 427, 427, 443, 443, 467, 467, 548, 548, 649, 649, 650, 650, 712, 712, 741, 741, 775, 775, 788, 788, 798, 798, 847, 847]}, "(0, ζ, 0)": {"ζ = 0": [0, 0, 0, 62, 70, 86, 107, 111, 112, 113, 116, 125, 126, 135, 138, 139, 158, 161, 164, 167, 169, 171, 176, 176, 182, 188, 199, 199, 200, 208, 214, 214, 227, 233, 241, 255, 256, 258, 263, 273, 284, 286, 291, 293, 296, 304, 307, 315, 318, 341, 368, 372, 375, 378, 384, 399, 415, 415, 416, 424, 426, 432, 449, 464, 466, 469, 521, 549, 649, 650, 650, 710, 714, 734, 735, 746, 764, 772, 780, 784, 792, 795, 806, 846], "ζ = 1/4*": [36, 39, 65, 77, 86, 89, 99, 101, 102, 117, 123, 125, 125, 138, 142, 150, 152, 156, 160, 163, 164, 172, 173, 176, 188, 191, 202, 206, 207, 217, 219, 219, 228, 233, 238, 249, 257, 263, 264, 266, 276, 285, 288, 288, 288, 304, 305, 307, 328, 345, 366, 375, 377, 384, 384, 386, 414, 414, 417, 417, 427, 440, 441, 459, 479, 479, 513, 533, 660, 660, 665, 703, 712, 729, 736, 743, 766, 771, 781, 783, 792, 794, 808, 836], "ζ = 1/2": [73, 73, 73, 73, 87, 87, 101, 101, 112, 112, 121, 121, 138, 138, 148, 148, 149, 149, 162, 162, 162, 162, 168, 168, 203, 203, 208, 208, 214, 214, 232, 232, 236, 236, 237, 237, 253, 253, 259, 259, 281, 281, 282, 282, 290, 290, 304, 304, 351, 351, 355, 355, 384, 384, 387, 387, 413, 413, 420, 420, 427, 427, 450, 450, 496, 496, 507, 507, 675, 675, 683, 683, 716, 716, 740, 740, 769, 769, 781, 781, 793, 793, 818, 818]}, "(0, 0, ζ)": {"ζ = 0": [0, 0, 0, 62, 70, 86, 107, 110, 111, 112, 116, 125, 126, 135, 138, 139, 153, 161, 163, 164, 167, 172, 176, 176, 182, 188, 199, 199, 200, 208, 214, 214, 227, 233, 253, 255, 256, 258, 259, 273, 286, 286, 293, 296, 299, 306, 307, 315, 318, 320, 368, 372, 375, 378, 384, 389, 413, 415, 415, 416, 424, 426, 432, 449, 469, 521, 539, 549, 649, 649, 650, 650, 710, 714, 735, 741, 764, 772, 784, 792, 795, 806, 821, 861], "ζ = 1/4*": [44, 47, 70, 75, 82, 83, 99, 103, 106, 107, 113, 115, 122, 126, 138, 150, 157, 160, 160, 163, 168, 169, 171, 172, 175, 184, 201, 203, 210, 213, 215, 215, 216, 232, 246, 247, 249, 253, 269, 277, 281, 289, 291, 293, 300, 303, 306, 307, 317, 321, 362, 369, 372, 373, 391, 397, 402, 404, 411, 414, 418, 431, 443, 457, 482, 517, 538, 546, 649, 649, 650, 650, 710, 714, 730, 738, 765, 770, 780, 787, 809, 815, 822, 850], "ζ = 1/2": [78, 78, 82, 82, 83, 83, 96, 96, 102, 102, 105, 105, 127, 127, 143, 143, 153, 153, 156, 156, 165, 165, 177, 177, 184, 184, 208, 208, 211, 211, 215, 215, 221, 221, 238, 238, 241, 241, 282, 282, 288, 288, 288, 288, 296, 296, 301, 301, 324, 324, 358, 358, 372, 372, 394, 394, 404, 404, 408, 408, 424, 424, 457, 457, 505, 505, 538, 538, 649, 649, 650, 650, 713, 713, 731, 731, 767, 767, 781, 781, 822, 822, 830, 830]}}, "density_of_states": {"bin_width_cm-1": 50, "percent_of_modes": [1, 8, 11, 12, 12, 11, 5, 7, 8, 2, 3, 0, 0, 4, 5, 5, 4, 0]}, "mean_frequency_cm-1": 348, "mean_frequency_by_element_cm-1": {"Na": 205, "Er": 139, "Ge": 301, "O": 448}, "debye_temperature_of_the_mean_frequency_K": 667, "widest_gap_cm-1": 100, "branch_groups": [{"branches": 68, "range_cm-1": [0, 549], "kinetic_energy_percent": {"O": 50, "Er": 18, "Na": 18, "Ge": 15}}, {"branches": 8, "range_cm-1": [649, 753], "kinetic_energy_percent": {"O": 86, "Ge": 13}}, {"branches": 8, "range_cm-1": [764, 861], "kinetic_energy_percent": {"O": 89, "Ge": 11}}], "zero_point_energy_meV_per_atom": 64.7, "vibrational_free_energy_meV_per_atom": {"50 K": 64, "100 K": 63, "200 K": 53, "298 K": 35, "600 K": -57, "1000 K": -233}, "vibrational_entropy_J_per_K_mol_atoms": {"50 K": 1.4, "100 K": 5.5, "200 K": 14.0, "298 K": 21.0, "600 K": 36.0, "1000 K": 48.1}, "isochoric_heat_capacity_J_per_K_mol_atoms": {"50 K": 3.3, "100 K": 8.8, "200 K": 15.8, "298 K": 19.3, "600 K": 23.1, "1000 K": 24.2}, "isochoric_specific_heat_at_298_K_J_per_g_K": 0.413, "mean_on_site_force_constant_N_per_m": {"Na": 63, "Er": 251, "Ge": 595, "O": 233}, "rms_displacement_along_one_axis_at_298_K_Å": {"Na": 0.109, "Er": 0.068, "Ge": 0.069, "O": 0.087}, "rms_displacement_along_one_axis_at_0_K_Å": {"Na": 0.064, "Er": 0.03, "Ge": 0.035, "O": 0.057}, "rms_displacement_by_axis_at_298_K_Å": {"Na": {"a": 0.119, "b": 0.106, "c": 0.099}, "Er": {"a": 0.065, "b": 0.069, "c": 0.069}, "Ge": {"a": 0.066, "b": 0.074, "c": 0.066}, "O": {"a": 0.086, "b": 0.091, "c": 0.084}}}, "structure": {"cell": {"a": 11.321, "b": 6.376, "c": 5.243}, "sites": [["Na", "4a", 0, 0, 0], ["Er", "4c", 0.2231, 0.25, 0.4955], ["Ge", "4c", 0.4026, 0.25, 0.0544], ["O", "4c", 0.0463, 0.25, 0.3261], ["O", "4c", 0.3893, 0.25, 0.7263], ["O", "8d", 0.1744, 0.5409, 0.709]], "relaxed_in": "r²SCAN", "starting_structure": "a calculated one from the Materials Project"}, "ground_state": {"method": "r²SCAN", "program": "our DFT code", "energy_above_hull_meV_per_atom": 0, "magnetic_order_without_4f_moments": "none"}, "notes_on_the_results": {"notes": ["The zone's boundary is listed only where a wave doubles the cell. The softest mode there has 59% of its kinetic energy on Er, 20% on Ge and 16% on O, and moves the atoms mostly along b."]}, "run_times": {"this_property": ["Our DFT code, r²SCAN single point (28 atoms, 32 k-points): 38 s on 4 vCPUs (AMD EPYC).", "Our DFT code, r²SCAN single point, 114 runs: from 10 s (28 atoms, 32 k-points) to 36 s (56 atoms, 16 k-points) on 16 vCPUs (AMD EPYC), summing to 43 min.", "Our DFT code, r²SCAN DFPT permittivity and Born charges with their ground state (28 atoms, 24 k-points, 96-point k-mesh for the field's response in a reduced basis): 2.9 min on 16 vCPUs (AMD EPYC).", "phonopy, phonon spectrum and thermal properties from given force constants (28 atoms): 6 s on 4 vCPUs (AMD EPYC).", "phonopy, phonon density of states from given force constants (28 atoms): 4 s on 4 vCPUs (AMD EPYC).", "phonopy, phonon dispersion from given force constants (28 atoms): 2 s on 4 vCPUs (AMD EPYC).", "Together these used 12 vCPU-hours."]}}